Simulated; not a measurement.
{"formula": "Ga2SeS2", "space_group": "Cc", "property": "orbital make-up of the electronic states", "method": {"name": "r²SCAN, with Löwdin's projections of the states", "program": "our DFT code", "known_error": "In our tests on 61 crystals, our DFT code and VASP agreed within 0.05 eV on a centre and 1 point on a share nine times in ten, but another choice of orbitals often changes a share by 10 to 60% of itself, and typically moves a centre by 0.1 eV, or by 0.3 for an early metal's d and 0.7 for a metal's p."}, "notes": ["Our DFT code projects the states on free atoms' orbitals, made orthogonal by Löwdin's method, and our own script averages over energy, so counts and shares are approximate.", "A shell's centre is the mean energy of the middle 80% of its filled states, over all its element's atoms, and its marks are the means around their 10% and 90% points. Its count includes its share of the bonds, so a formally empty shell has one too.", "Energies are from the valence-band top, and states are counted down to −17 eV. A shell may have gaps between its marks, so its centre is a mean and needn't be a level. Weight in a distant band can pull a mark far out, and the centre too.", "The shares of the highest filled and the lowest empty state are means over any states that are degenerate with them. Those within 0.3 eV can differ, since a flatter band nearby can outweigh that state.", "The rest of the states lies in shells that aren't named, such as most elements' outer s, or in no orbital, as between the atoms.", "These states are calculated without spin–orbit coupling, which would split Se 4p.", "The remaining notes are on the crystal's structure and ground state.", "The gap in r²SCAN is typically 20 to 30% too narrow, by our tests."], "structure": {"cell": {"a": 11.419, "b": 6.621, "c": 7.08, "beta": 120.85}, "sites": [["Ga", "4a", 0, 0.0682, 0], ["Ga", "4a", 0.1609, 0.4087, 0.4872], ["Se", "4a", 0.2105, 0.0923, 0.6526], ["S", "4a", 0.0343, 0.4093, 0.1055], ["S", "4a", 0.3655, 0.4172, 0.1183]], "relaxed_in": "r²SCAN", "starting_structure": "a calculated one from the Open Quantum Materials Database"}, "values": {"filled_shells": {"Ga 4s": {"electrons_per_atom": 1.0, "centre_eV": -7.97, "lower_mark_eV": -14.1, "upper_mark_eV": -4.6}, "Ga 4p": {"electrons_per_atom": 1.7, "centre_eV": null, "lower_mark_eV": null, "upper_mark_eV": -2.3}, "Se 4p": {"electrons_per_atom": 4.5, "centre_eV": -2.18, "lower_mark_eV": -5.3, "upper_mark_eV": -0.4}, "S 3p": {"electrons_per_atom": 4.5, "centre_eV": -3.63, "lower_mark_eV": -6.8, "upper_mark_eV": -1.7}}, "shares_within_0.3_eV_of_the_valence_band_top_percent": {"Se 4p": 83, "S 3p": 10, "Ga 4p": 4, "Ga 4s": 1, "the rest": 3}, "shares_within_0.3_eV_of_the_conduction_band_bottom_percent": {"Ga 4s": 46, "S 3p": 14, "Se 4p": 13, "Ga 4p": 7, "the rest": 20}, "shares_of_the_highest_filled_state_percent": {"Se 4p": 82, "S 3p": 12, "Ga 4p": 3, "Ga 4s": 1, "the rest": 2}, "shares_of_the_lowest_empty_state_percent": {"Ga 4s": 50, "Se 4p": 12, "S 3p": 11, "Ga 4p": 6, "the rest": 22}}, "ground_state": {"method": "r²SCAN", "program": "our DFT code", "energy_above_hull_meV_per_atom": 13, "magnetic_order": "none"}, "notes_on_the_results": {"notes": ["Part of Ga 4p lies far down, among the s bands, which pull its lower mark down to −13.7 eV, and can pull its centre too, which comes out at −6.50 eV, so neither is given as a value.", "The remaining notes are on the crystal's structure and ground state.", "The crystal lies 13 meV per atom above another structure of this formula, one built by analogy with a form of Ga₂TeS₂, in space group I4_1md."]}, "run_times": {"this_property": ["Our DFT code, r²SCAN single point with density of states (10 atoms, 100 k-points, 900-point k-mesh for the density of states): 40 s on 16 vCPUs (AMD EPYC)."]}}